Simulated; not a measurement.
{"material": "amorphous Si₅₀Ti₅₀ oxide", "family": "optical oxide films and glasses", "design": {"base": "Ti", "second": "Si", "second_percent": 50, "third": null, "third_percent": 0, "fourth": null, "fourth_percent": 0}, "nominal_atomic_percent": {"O": 66.67, "Si": 16.67, "Ti": 16.67}, "method": "The learned potential PET-MAD-S 1.6 cooled 6 melts of about 102 atoms (starting temperature 3600 to 4200 K) at 78 to 92 K/ps, with its pressure corrected to DFT's, to 45% of their starting temperature, and then to 300 K in a few ps. r²SCAN+rVV10 then relaxed each glass's atoms and volume at 0 K. Springs kept the hot anions from pairing. So fast a quench leaves more disorder than a real glass has, and the composition may really crystallise or unmix. VASP then calculated the cells in r²SCAN+rVV10 at one k-point, without spin. A cell counts as relaxed if no force is over 0.15 eV/Å. A learned potential proposes how the ions follow a strain or a field, and directions in which it slides are pinned. That can leave one cell's modulus a fifth too high. The moduli are Voigt's averages, an upper bound. Neighbours are counted within 1.32 times the cation's usual distance to its three nearest anions, and their means are over the cations. The mean bond length averages each kind of bond's median. The formation energy is from the elements' crystals and molecules, whose runs had their own cutoff and k-meshes, with no correction. The electrons' responses are plain r²SCAN's. The spectrum is of independent electrons on a finer mesh, with the empty bands raised by HSE06's shift. Tauc's line is fitted where α is 30,000 to 200,000 per cm, and no gap is given where it ends well below the cells' lowest transitions. The index is at 633 nm, from ε∞ in a finite field, with that spectrum's dispersion.", "check_against_measurements": {"summary": "Against measurements on dense films and bulk glasses of oxides and oxynitrides, this method's mean error, and its root-mean-square error in a change, were: density 1% low and 5% (45 cases); Young's modulus 18% low and 21% (29 cases); index 1% high and 3% (34 cases); dielectric constant κ 3% low and 37% (76 cases); Tauc gap 13% low and 23% (31 cases, and 1 with no value). Over amorphous materials of all sorts, they were 1% high and 2% for 50 bond lengths, and 1% high and 13% for 53 coordination numbers. No formation energy or thermal conductivity was compared.", "properties": {"density": {"bar": "met", "least_change_taken_as_resolved": "12%"}, "Young's modulus": {"bar": "missed, with an error in a change of 21% (23% among films), against a bar of 11% and 64% for predicting no change", "least_change_taken_as_resolved": "26%"}, "refractive index": {"bar": "missed, with an error in a change of 4.1% among films, against a bar of 3.5% and 19% for predicting no change", "least_change_taken_as_resolved": "7%"}, "dielectric constant κ": {"bar": "missed, with an error in a change of 37% (45% among films), against a bar of 15% and 90% for predicting no change", "least_change_taken_as_resolved": "57%"}, "Tauc gap": {"bar": "missed, with an error in a change of 23%, against a bar of 9% and 39% for predicting no change", "least_change_taken_as_resolved": "26%"}, "mean bond length": {"bar": "missed, with an error in a change of 2.7% among films, against a bar of 2% and 22% for predicting no change", "least_change_taken_as_resolved": "4%"}, "mean coordination number": {"bar": "missed, with an error in a change of 13% (15% among films), against a bar of 10% and 69% for predicting no change", "least_change_taken_as_resolved": "17%"}}}, "density_g_per_cm3": {"mean": 2.841, "standard_error": 0.047, "cells": 6}, "youngs_modulus_gpa": {"mean": 71.343, "standard_error": 2.873, "cells": 6}, "refractive_index": {"mean": 1.835, "standard_error": 0.02, "cells": 4}, "static_dielectric_constant": {"mean": 9.041, "standard_error": 0.661, "cells": 4}, "tauc_gap_ev": {"mean": 4.524, "standard_error": 0.155, "cells": 4}, "mean_coordination": {"mean": 4.451, "standard_error": 0.029, "cells": 6}, "mean_bond_length_angstrom": {"mean": 1.748, "standard_error": 0.006, "cells": 6}, "formation_energy_ev_per_atom": {"mean": -3.093, "standard_error": 0.007, "cells": 6}, "reuss_lower_bound_on_youngs_modulus_gpa": 65.275, "neighbours": {"O": {"Si": {"number": 1.005, "median_distance_angstrom": 1.622}, "Ti": {"number": 1.221, "median_distance_angstrom": 1.852}}, "Si": {"O": {"number": 4.02, "median_distance_angstrom": 1.622}}, "Ti": {"O": {"number": 4.882, "median_distance_angstrom": 1.852}}}, "spectrum": {"note": "Near and below the gap it includes the defect states that so fast a quench leaves.", "photon_energy_ev": [3.5, 4.0, 4.5, 5.0, 5.5, 6.0, 6.5, 7.0, 7.5], "epsilon_2": [0.0, 0.0, 0.025, 0.489, 1.955, 3.107, 3.218, 2.927, 2.836]}, "notes_on_the_results": {"remarks": ["HSE06's highest filled and lowest empty levels at Γ, which may be a defect's, lie 4.26, 4.40, 4.59, 4.22 eV apart in the cells. It puts the six levels on each side of the gap 1.27 eV further apart, on average, than r²SCAN does.", "Tauc's line is fitted to the cells' mean r²SCAN spectrum of independent electrons, raised by that much, where α is 30,000 to 200,000 cm⁻¹. α first reaches 10,000 cm⁻¹ at 4.70 eV and 100,000 cm⁻¹ at 5.20 eV.", "The cells' own indices are 1.892, 1.814, 1.807, 1.827, and those cells' mean density is 2.854 g/cm³."]}, "run_times": ["melt and quench on the learned potential PET-MAD-S 1.6 (with VASP's single points, to correct its pressure), 6 runs (102 atoms): 4,018 to 7,160 s each on 4 vCPUs (AMD EPYC, Intel Xeon).", "r²SCAN+rVV10 relaxation in VASP, 6 runs (102 atoms): 560 to 3,394 s each on 16 vCPUs (AMD EPYC, Intel Xeon).", "r²SCAN response to a field in VASP, 4 runs (102 atoms): 904 to 2,586 s each on 16 vCPUs (AMD EPYC, Intel Xeon).", "r²SCAN+rVV10 force constants in VASP, 4 runs (102 atoms): 724 to 992 s each on 16 vCPUs (AMD EPYC, Intel Xeon).", "r²SCAN+rVV10 elastic constants in VASP, 6 runs (102 atoms): 1,266 to 1,731 s each on 16 vCPUs (AMD EPYC, Intel Xeon).", "HSE06 levels in VASP, 4 runs (102 atoms): 173 to 267 s each on 16 vCPUs (AMD EPYC).", "r²SCAN optical spectrum in VASP, 4 runs (102 atoms): 593 to 902 s each on 16 vCPUs (AMD EPYC, Intel Xeon).", "r²SCAN response to a field in VASP (again, by damped steps, as the Born charges had missed their sum rule), 2 runs (102 atoms): 1,893 to 3,681 s each on 16 vCPUs (AMD EPYC, Intel Xeon)."]}